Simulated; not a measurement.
{"title": "HF breaking the Si–N back bond of (*N)₂SiF₂, with a neighbouring group of the surface as the proton's relay, on β-Si₃N₄(10-10) with 4.5 NH₂ and 4.5 NH per nm² (after 1 HF)", "sort": "cleavage of a back bond", "process": "chemical etching, by neutral molecules or atoms in a vacuum, with no ions, light or solvent", "equation": "(*N)₂SiF₂ + HF(g) → (*N)SiF₃ + *NH", "notation": "A star marks an atom that is bound to the rest of the solid, a dot a dangling bond, and (g) one molecule or atom in the gas.", "surface": "β-Si₃N₄(10-10) with 4.5 NH₂ and 4.5 NH per nm². On the reacting Si atom, F took the place of NH₂. The surface had already been through (*N)₃SiF + HF(g) → (*N)₂SiF₂ + *NH. Each earlier step gave the lowest such product that a search found, whatever its barrier.", "molecules": ["HF, hydrogen fluoride"], "series": [{"series": "A molecule breaks one of a surface atom's bonds (the etchant: HF; the surface: β-Si₃N₄(10-10) with 4.5 NH₂ and 4.5 NH per nm²; the site: 1; the bond: to *N (a back bond); the atom's end groups: F₂; the atom's bonds to the solid: 2; the earlier steps: 1 × HF)", "what_changes": "the proton's relay", "here": "a group of the surface"}, {"series": "A molecule breaks one of a surface atom's bonds (the etchant: HF; the proton's relay: a group of the surface; the atom's end groups: F₂; the atom's bonds to the solid: 2; the earlier steps: 1 × HF; the kind of bond: one to the solid)", "what_changes": "the surface and its site, and where an atom has unlike bonds the one that breaks", "here": "β-Si₃N₄(10-10) with 4.5 NH₂ and 4.5 NH per nm²; site 1; (*N)₂SiF₂; bond to *N (a back bond)"}, {"series": "A molecule breaks one of a surface atom's bonds (the etchant: HF; the proton's relay: a group of the surface; the surface: β-Si₃N₄(10-10) with 4.5 NH₂ and 4.5 NH per nm²; the site: 1; the atom's end groups at first: F; the kind of bond: one to the solid; the earlier steps' gas: HF)", "what_changes": "the number of earlier steps on that atom", "here": "1, (*N)₂SiF₂, bond to *N (a back bond)"}], "method": {"slab": "The slab was cut from the bulk crystal, with six planes of Si. Its lowest layers are held at the bulk's places, and their cut bonds are capped with H. Its top was annealed with the learned potential PET-MAD-S 1.6, and r²SCAN+rVV10 then chose among several forms. For this record DFT relaxed all but the 48 held atoms of the slab's 120 (Si₃₆N₅₃H₂₉F₂), in a periodic cell of 11.56 by 11.56 Å at 98° (1.32 nm²) that is 25 Å high. The cell's sides and the held atoms' places were set beforehand, with our DFT code, another plane-wave PAW code.", "dft": "Plane-wave PAW DFT in VASP 6.6.1, with a cutoff of 500 eV, the Γ point alone, Gaussian smearing of 0.01 eV and a dipole correction. Each gas is one molecule in a box, at the same cutoff. The PAW datasets are VASP's F_GW_new, H_GW, N_GW_new and Si, whose projectors are applied in real space on slabs. Structures were converged on r²SCAN+rVV10's own forces, to 0.03 eV/Å unless a doubt says otherwise, by our optimiser, in which a learned potential only chooses the next point. Each energy is then a single point from a fresh start, with its total moment held at a whole number. Where a closed shell on a slab had orbitals that polarise easily, or a narrow gap, a start with opposed moments was tried too, and a triplet if that won, if the gap was narrow or, in r²SCAN+rVV10, if one atom had filled and empty levels close together. A molecule with a small gap was tried at other total moments. Other methods began from r²SCAN+rVV10's moments, and on a slab kept an open shell's total. The lowest state is given, and that search can miss a lower one. The values in HSE06-D3(BJ), rev-vdW-DF2 and RPBE are such single points on r²SCAN+rVV10's structures, and not those methods' own minima or saddles. RPBE has no dispersion term, so can put a state that dispersion binds, as it does a large adsorbed molecule, far too high. Short launches in RPBE start each run, seed its spins, and print the charges of r²SCAN+rVV10's orbitals, which they then hold still. Their energies and forces, of which VASP can warn, aren't used. HSE06's exact exchange is on VASP's coarser grid (PRECFOCK = Fast), which by an estimate puts about 1% of such cases off by 0.02 to 0.05 eV, or over 10% of a small value.", "search": "Paths were searched with the potential PET-MAD (PET-MAD-S 1.6, learned from r²SCAN without spin), with D3(BJ) added. From 6 choices of reacting atoms it relaxed 178 poses with the bonds half made, tried to climb from 26 of them to saddles, and drove the bonds from 16 other starts, and found 32 paths, repeats included. 5 of the lowest paths were then tried in DFT. The record gives one that runs downhill from the gas if there is one, and otherwise the lowest, preferring those without side reactions. Each saddle has a negative curvature in DFT, and was followed down on both sides. A lower path, or another reaction altogether, may exist. Any barrier between the gas and the path's start wasn't searched for in DFT. Beside those counts, a second search from 33 new starts, with another learned potential, offered DFT two further paths. The path that is given came from it. The lowest product was also sought by a second search, from new starts. Paths were only sought at the bonds that have a relay nearby, but products at any of the site's like bonds. Adsorbed forms were then sought again, by 114 relaxations on PET-MAD, this time also keeping those in which a proton passes to a base. Some began on the nearby NH₂ groups, which was only tried for hydrogen halides. DFT relaxed none of the new forms.", "clusters": "A value “on a cluster” is the slab's in HSE06-D3(BJ), plus the named method's less HSE06-D3(BJ)'s on H17F3N8Si4, which is cut from each structure around the reacting atoms, with H on its 12 cut bonds. A gas is its own cluster. Those runs are PySCF's, all-electron and scalar-relativistic (X2C), with density fitting and no counterpoise correction. The functionals are in x2c-TZVPPall with added diffuse functions, and the VV10 and rVV10 terms are evaluated on densities that were converged without them. Whatever the cluster leaves out, such as most of a molecule's binding by dispersion, stays the hybrid's. As a test of the cut, the change from r²SCAN+rVV10 to HSE06-D3(BJ) in the barrier differs by 0.02 eV between cluster and slab, or 1% of that value. In six steps of deposition, ωB97M-V's values on a cluster lay a mean 0.07 eV (6%) from its values on the whole slab in our DFT code, mostly binding more, and 0.19 eV (25%) for one adsorption.", "zero_point_terms": "They are harmonic, from the vibrations of 12 atoms at and around the reacting bonds, with all the others held. DFT's are from central differences of 0.03 Å, which soften the turning of an X–H, so that a free H₂'s or HF's reads up to about 200i cm⁻¹. "}, "known_errors": ["Where 17 saddles from the same search were set against experiments, mostly for small molecules on silicon and metals, r²SCAN+rVV10's energy from the gas was off by 0.38 eV on average (70% of their mean size), and too low in 16. Against seven measured activation energies of eliminations from silanes, halodisilanes and germanes in the gas, r²SCAN+rVV10 with zero-point terms was off by 0.18 eV on average (8%), and missed our mark on the changes between like reactions (0.28 eV off, or about 100% of their mean size). On those molecules ωB97M-V (7%) and CCSD(T) (5%) met our marks. The highest step of one atom's removal didn't predict the measured activation energies of eight whole etches of Si and SiO₂, and missed our mark. Three of those, all by halogens or their atoms, had a stage for which no path to a stable product was found, and the other five were off by 0.8 eV on average (about 80%). These checks, and any counts of repeated searches, are from calculations in our DFT code, another code. The quickest 26 of 28 steps that were searched afresh in both codes had the same sort of outcome, though in one a search found only a part of the path. Their r²SCAN+rVV10 barriers and other energies differed by a mean 0.018 eV (under 2%), and by at most 0.05 eV but for two reaction energies (0.13 and 0.28 eV), whose searches probably found different products. The other 2 weren't compared.", "In a random 44 steps with a whole barrier, a harder search from another seed moved that by a mean 0.04 eV (3%), and lowered no highest saddle by over 0.05 eV, but in two it found only a barrier 0.3 or 0.5 eV (5 or 48%) higher. Of eight with a partial or stray path, it lowered one by 1.05 eV (75% of those barriers' mean). Of 11 with no barrier, it gave a saddle in one. ", "Energies are electronic ones, extrapolated to no smearing, with no zero-point, thermal or entropy terms and no spin–orbit coupling. They hold for this slab and coverage, and the slab's size wasn't varied for this case.", "A lower adsorbed form may still lie nearby. ", "A surface that earlier steps prepared may not be in its lowest form. "], "reacting_bonds": {"mechanism_searched": "The reacting Si atom gains F, and the N atom from which it parts gains H. The proton goes by way of a neighbouring group of the surface, which takes it and gives up one of its own.", "site_and_mechanism": "by a relay", "bonds_to_form": ["Si79–F121", "N103–H122", "N67–H112"], "bonds_to_break": ["F121–H122", "N103–H112", "Si79–N67"]}, "outcome": "Three saddles were found on the path.", "values": [{"quantity": "barrier", "definition": "The energy of saddle 3 less that of the adsorbed complex. It's the path's largest rise from a minimum to a later saddle. The path itself starts 0.14 eV above the latter, and no barrier between those two was calculated.", "eV": {"r²SCAN+rVV10": 1.49, "HSE06-D3(BJ)": 1.53, "rev-vdW-DF2": 1.56, "RPBE": 1.53, "ωB97M-V on a cluster": 1.6}, "agreement": "The slab's 3 methods with dispersion span 0.07 eV, or 5% of r²SCAN+rVV10's value.", "zero_point_term_to_add_eV": {"r²SCAN+rVV10": -0.05}}, {"quantity": "saddle's energy from the gas", "definition": "The energy of saddle 3 less that of the reactants apart. It's negative where the saddle lies below the gas's level.", "eV": {"r²SCAN+rVV10": 0.56, "HSE06-D3(BJ)": 0.66, "rev-vdW-DF2": 0.67, "RPBE": 0.97, "ωB97M-V on a cluster": 0.78}, "agreement": "The slab's 3 methods with dispersion agree on the sign, and span 0.11 eV, or 20% of r²SCAN+rVV10's value. RPBE, without dispersion, has the same sign as r²SCAN+rVV10.", "zero_point_term_to_add_eV": {"r²SCAN+rVV10": 0.01}}, {"quantity": "reverse barrier", "definition": "The energy of saddle 3 less that of the path's end. It's the largest such rise on the way back from the path's end.", "eV": {"r²SCAN+rVV10": 1.68, "HSE06-D3(BJ)": 1.68, "rev-vdW-DF2": 1.61, "RPBE": 1.63, "ωB97M-V on a cluster": 1.8}, "agreement": "The slab's 3 methods with dispersion span 0.07 eV, or 4% of r²SCAN+rVV10's value.", "zero_point_term_to_add_eV": {"r²SCAN+rVV10": -0.12}}, {"quantity": "adsorption energy", "definition": "The energy of the adsorbed complex less that of the reactants apart. It's negative where the gas binds, before it reacts. Only places near the reacting sites were searched.", "eV": {"r²SCAN+rVV10": -0.93, "HSE06-D3(BJ)": -0.87, "rev-vdW-DF2": -0.89, "RPBE": -0.56, "ωB97M-V on a cluster": -0.82}, "agreement": "The slab's 3 methods with dispersion agree on the sign, and span 0.06 eV, or 6% of r²SCAN+rVV10's value. RPBE, without dispersion, has the same sign as r²SCAN+rVV10.", "zero_point_term_to_add_eV": {"r²SCAN+rVV10": 0.06}}, {"quantity": "reaction energy", "definition": "The energy of the path's end less that of the reactants apart. It's negative where the step releases energy. The product is the minimum in which this path ends, and may not be the lowest.", "eV": {"r²SCAN+rVV10": -1.12, "HSE06-D3(BJ)": -1.02, "rev-vdW-DF2": -0.93, "RPBE": -0.66, "ωB97M-V on a cluster": -1.01}, "agreement": "The slab's 3 methods with dispersion agree on the sign, and span 0.19 eV, or 17% of r²SCAN+rVV10's value. RPBE, without dispersion, has the same sign as r²SCAN+rVV10.", "zero_point_term_to_add_eV": {"r²SCAN+rVV10": 0.13}}, {"quantity": "reaction energy to the lowest product found", "definition": "The same equation's energy, to the lowest product of a separate search over sites and conformers, which a learned potential proposed and DFT relaxed. No path to that product was calculated. This case's series take this value. Its route or site: by a relay. In it N67 is bonded to H112, Si80 and Si49; Si79 is bonded to F118, F119, F121, N69 and N104; N103 is bonded to H122, H113 and Si80; H112 is bonded to N67; F121 is bonded to Si79; H122 is bonded to N103. The lowest product also has Si79–N104 formed, which its energy includes.", "eV": {"r²SCAN+rVV10": -1.26, "HSE06-D3(BJ)": -1.17, "rev-vdW-DF2": -1.06, "RPBE": -0.79}, "agreement": "The slab's 3 methods with dispersion agree on the sign, and span 0.20 eV, or 16% of r²SCAN+rVV10's value. RPBE, without dispersion, has the same sign as r²SCAN+rVV10."}], "rate_constants": {"about": "log₁₀ of rates in s⁻¹ over one saddle at one site, by harmonic transition-state theory. Each takes its method's energies, and r²SCAN+rVV10's quantum vibrations of the atoms that the zero-point terms cover, with those under 50 cm⁻¹ raised to that. The spread is that of the methods with dispersion. It isn't the whole error, since tunnelling, other paths, anharmonic motion and the other atoms' entropy are left out. None is given where a barrier is too low for the theory, or from a molecule that the method binds by under 3kT. They haven't been checked against measurements, and aren't rates of growth or etching.", "tables": [{"of": "From the gas over saddle 3. It's for a free site and an ideal gas at 1 Torr, and holds while adsorbed molecules mostly desorb again. None is given where they would mostly fill the site. ", "rates": [{"celsius": 250, "log10_per_second": {"r²SCAN+rVV10": -2.6, "HSE06-D3(BJ)": -3.5, "rev-vdW-DF2": -3.7, "RPBE": -6.5, "ωB97M-V on a cluster": -4.7}, "spread_in_decades": 2.1}, {"celsius": 600, "log10_per_second": {"r²SCAN+rVV10": -0.4, "HSE06-D3(BJ)": -0.9, "rev-vdW-DF2": -1.0, "RPBE": -2.7, "ωB97M-V on a cluster": -1.6}, "spread_in_decades": 1.2}]}, {"of": "From the adsorbed complex over saddle 3. The molecule can desorb instead, so this doesn't rank gases by how readily they react. ", "rates": [{"celsius": 25, "log10_per_second": {"r²SCAN+rVV10": -12.0, "HSE06-D3(BJ)": -12.7, "rev-vdW-DF2": -13.2, "RPBE": -12.6, "ωB97M-V on a cluster": -13.9}, "spread_in_decades": 1.9}, {"celsius": 250, "log10_per_second": {"r²SCAN+rVV10": -1.5, "HSE06-D3(BJ)": -1.8, "rev-vdW-DF2": -2.1, "RPBE": -1.8, "ωB97M-V on a cluster": -2.5}, "spread_in_decades": 1.0}, {"celsius": 600, "log10_per_second": {"r²SCAN+rVV10": 4.2, "HSE06-D3(BJ)": 4.0, "rev-vdW-DF2": 3.8, "RPBE": 4.0, "ωB97M-V on a cluster": 3.5}, "spread_in_decades": 0.7}]}, {"of": "Backwards from the path's end over saddle 3.", "rates": [{"celsius": 25, "log10_per_second": {"r²SCAN+rVV10": -13.6, "HSE06-D3(BJ)": -13.6, "rev-vdW-DF2": -12.4, "RPBE": -12.7, "ωB97M-V on a cluster": -15.6}, "spread_in_decades": 3.2}, {"celsius": 250, "log10_per_second": {"r²SCAN+rVV10": -2.1, "HSE06-D3(BJ)": -2.1, "rev-vdW-DF2": -1.4, "RPBE": -1.6, "ωB97M-V on a cluster": -3.2}, "spread_in_decades": 1.8}, {"celsius": 600, "log10_per_second": {"r²SCAN+rVV10": 4.1, "HSE06-D3(BJ)": 4.1, "rev-vdW-DF2": 4.5, "RPBE": 4.4, "ωB97M-V on a cluster": 3.4}, "spread_in_decades": 1.1}]}]}, "notes": ["Where two minima follow each other on the path, the saddle between them wasn't located. They can differ in conformation or in bonding."], "states": {"about": "All of these are r²SCAN+rVV10's, unless a key names another method. An atom's number is its place in the cell, and a bonded neighbour is any atom within about 1.3 times the sum of the covalent radii, which at a saddle can be a mere contact. Energies count from the surface before the step, with any arriving gas far away. An imaginary wavenumber is from DFT's curvature along a direction that the optimiser's model gave, so its size is roughly a lower limit. Stiff vibrations are the harmonic ones above 1300 cm⁻¹, of the atoms around the reacting bonds alone. A slab's gap and edges are those of the whole thin slab at its k-points, surface states and underside included, so they aren't the material's own. Where a molecule has no bound empty level, its LUMO is a state of its box. The dipole is the whole cell's, and is positive where its positive end is on top. Bader's charges are from VASP's smooth valence density, in basins that critic2 found, and in tests lay up to 0.23 e from those of our DFT code (about 6% of Si's, and 10% of H's). ", "in_order": [{"state": "the surface before the step", "is": "a minimum", "lengths_Å": {"N67–H112": 3.09, "N103–H112": 1.01, "Si79–N67": 1.72}, "stiff_vibrations_per_cm": [1576, 3495, 3586], "bonded_neighbours_Å": {"N67": "Si79 1.72, Si80 1.74, Si49 1.76", "Si79": "F119 1.59, F118 1.61, N69 1.72, N67 1.72", "N103": "H113 1.01, H112 1.01, Si80 1.73", "H112": "N103 1.01"}, "bader_charges_e": {"N67": -2.31, "Si79": 3.17, "N103": -1.65, "H112": 0.44}, "gap_eV": {"r²SCAN+rVV10": 4.1, "HSE06-D3(BJ)": 4.73}, "band_edges_from_the_vacuum_eV": {"r²SCAN+rVV10": {"highest_filled": -4.94, "lowest_empty": -0.83}, "HSE06-D3(BJ)": {"highest_filled": -5.59, "lowest_empty": -0.86}}, "dipole_e_Å": 0.46}, {"state": "the arriving gas", "is": "a molecule of HF", "lengths_Å": {"F121–H122": 0.92}, "stiff_vibrations_per_cm": [4055], "bonded_neighbours_Å": {"F121": "H122 0.92", "H122": "F121 0.92"}, "bader_charges_e": {"F121": -0.77, "H122": 0.77}, "homo_lumo_gap_eV": {"r²SCAN+rVV10": 9.72, "HSE06-D3(BJ)": 10.73}}, {"state": "the adsorbed complex", "is": "a minimum off the path, the lowest that was found with the gas whole, which may lie at another site", "energy_eV": -0.93, "lengths_Å": {"F121–H122": 1.01, "H122–N104": 1.55, "H122–Si81": 2.52}, "stiff_vibrations_per_cm": [1574, 2435, 3502, 3593], "bonded_neighbours_Å": {"Si81": "N72 1.73, N64 1.73, N69 1.74, N104 1.75", "N104": "H114 1.01, H111 1.02, Si81 1.75", "F121": "H122 1.01", "H122": "F121 1.01"}, "bader_charges_e": {"Si81": 3.09, "N104": -1.66, "F121": -0.83, "H122": 0.72, "sum over the atoms from the gas": -0.11}, "gap_eV": {"r²SCAN+rVV10": 4.13, "HSE06-D3(BJ)": 4.75}, "dipole_e_Å": 0.37}, {"state": "the path's start", "is": "a minimum", "energy_eV": -0.79, "lengths_Å": {"Si79–F121": 3.86, "N103–H122": 1.53, "N67–H112": 2.95, "F121–H122": 1.01, "N103–H112": 1.01, "Si79–N67": 1.72}}, {"state": "saddle 1", "is": "a saddle", "energy_eV": -0.1, "lengths_Å": {"Si79–F121": 2.23, "N103–H122": 1.17, "N67–H112": 3.18, "F121–H122": 1.25, "N103–H112": 1.02, "Si79–N67": 1.76}, "angles_deg": {"H122–F121–Si79": 98, "N67–Si79–F121": 82, "F121–H122–N103": 161, "H112–N103–H122": 108, "N103–H112–N67": 58, "Si79–N67–H112": 78}, "imaginary_wavenumber_per_cm": 255, "stiff_vibrations_per_cm": [1507, 1588, 1743, 3088, 3518], "bonded_neighbours_Å": {"N67": "Si80 1.72, Si49 1.75, Si79 1.76", "Si79": "F119 1.60, F118 1.60, F121 2.23, N67 1.76, N69 1.80", "N103": "H112 1.02, H113 1.04, H122 1.17, Si80 1.80", "H112": "N103 1.02", "F121": "H122 1.25, Si79 2.23", "H122": "N103 1.17, F121 1.25"}, "bader_charges_e": {"N67": -2.29, "Si79": 3.17, "N103": -1.64, "H112": 0.48, "F121": -0.81, "H122": 0.62, "sum over the atoms from the gas": -0.19}, "gap_eV": {"r²SCAN+rVV10": 4.06, "HSE06-D3(BJ)": 4.67}, "dipole_e_Å": 0.4}, {"state": "intermediate 1", "is": "a minimum", "energy_eV": -0.38, "lengths_Å": {"Si79–F121": 1.73, "N103–H122": 1.03, "N67–H112": 3.17, "F121–H122": 1.77, "N103–H112": 1.02, "Si79–N67": 1.85}}, {"state": "saddle 2", "is": "a saddle", "energy_eV": 0.15, "lengths_Å": {"Si79–F121": 1.61, "N103–H122": 1.02, "N67–H112": 3.08, "F121–H122": 2.46, "N103–H112": 1.02, "Si79–N67": 2.6}, "angles_deg": {"H122–F121–Si79": 103, "N67–Si79–F121": 73, "F121–H122–N103": 134, "H112–N103–H122": 107, "N103–H112–N67": 62, "Si79–N67–H112": 77}, "stiff_vibrations_per_cm": [1326, 1598, 1656, 2881, 3448, 3521], "bonded_neighbours_Å": {"N67": "Si80 1.64, Si49 1.68", "Si79": "F119 1.60, F121 1.61, F118 1.61, N69 1.73", "N103": "H112 1.02, H122 1.02, H113 1.05, Si80 1.88", "H112": "N103 1.02", "F121": "Si79 1.61", "H122": "N103 1.02"}, "bader_charges_e": {"N67": -2.21, "Si79": 3.2, "N103": -1.51, "H112": 0.5, "F121": -0.86, "H122": 0.49, "sum over the atoms from the gas": -0.37}, "gap_eV": {"r²SCAN+rVV10": 3.6, "HSE06-D3(BJ)": 4.18}, "dipole_e_Å": 0.82}, {"state": "intermediate 2", "is": "a minimum", "energy_eV": -0.3, "lengths_Å": {"Si79–F121": 1.64, "N103–H122": 1.02, "N67–H112": 3.07, "F121–H122": 3.0, "N103–H112": 1.02, "Si79–N67": 3.36}, "other_bonds_since_the_reactants": "Si79–N104 formed"}, {"state": "intermediate 3", "is": "a minimum", "energy_eV": -0.3, "lengths_Å": {"Si79–F121": 1.64, "N103–H122": 1.04, "N67–H112": 2.79, "F121–H122": 4.67, "N103–H112": 1.02, "Si79–N67": 3.35}, "other_bonds_since_the_reactants": "Si79–N104 formed"}, {"state": "saddle 3", "is": "a saddle", "energy_eV": 0.56, "lengths_Å": {"Si79–F121": 1.64, "N103–H122": 1.01, "N67–H112": 1.42, "F121–H122": 3.96, "N103–H112": 1.27, "Si79–N67": 3.43}, "angles_deg": {"H122–F121–Si79": 105, "N67–Si79–F121": 59, "F121–H122–N103": 53, "H112–N103–H122": 127, "N103–H112–N67": 126, "Si79–N67–H112": 64}, "imaginary_wavenumber_per_cm": 1479, "stiff_vibrations_per_cm": [1398, 1550, 1875, 3487, 3581], "bonded_neighbours_Å": {"N67": "Si80 1.66, Si49 1.67", "Si79": "F119 1.62, F118 1.62, F121 1.64, N69 1.76, N104 1.98", "N103": "H122 1.01, H113 1.01, H112 1.27, Si80 1.82", "H112": "N103 1.27, Si80 1.85", "F121": "Si79 1.64", "H122": "N103 1.01"}, "bader_charges_e": {"N67": -2.13, "Si79": 3.23, "N103": -1.54, "H112": 0.51, "F121": -0.86, "H122": 0.46, "sum over the atoms from the gas": -0.4}, "gap_eV": {"r²SCAN+rVV10": 3.77, "HSE06-D3(BJ)": 4.35}, "dipole_e_Å": 0.7, "other_bonds_since_the_reactants": "Si79–N104 and Si80–H112 formed"}, {"state": "the path's end", "is": "a minimum", "energy_eV": -1.12, "lengths_Å": {"Si79–F121": 1.65, "N103–H122": 1.01, "N67–H112": 1.02, "F121–H122": 4.69, "N103–H112": 2.52, "Si79–N67": 3.48}, "stiff_vibrations_per_cm": [1563, 3490, 3500, 3599], "bonded_neighbours_Å": {"N67": "H112 1.02, Si80 1.70, Si49 1.71", "Si79": "F118 1.61, F119 1.62, F121 1.65, N69 1.77, N104 1.95", "N103": "H122 1.01, H113 1.01, Si80 1.72", "H112": "N67 1.02", "F121": "Si79 1.65", "H122": "N103 1.01"}, "bader_charges_e": {"N67": -2.02, "Si79": 3.23, "N103": -1.68, "H112": 0.49, "F121": -0.86, "H122": 0.46, "sum over the atoms from the gas": -0.4}, "gap_eV": {"r²SCAN+rVV10": 3.97, "HSE06-D3(BJ)": 4.57}, "dipole_e_Å": 0.51, "other_bonds_since_the_reactants": "Si79–N104 formed"}]}, "structures": {"about": "Positions in Å of the reacting groups and the atoms that hold them, with the vacuum along +z. The minima and saddles are r²SCAN+rVV10's. The slab is periodic in its plane, so two bonded atoms may be printed a cell apart.", "the path's start": "Si49 3.89 9.95 11.31; N67 3.01 9.00 12.49; N69 0.86 10.86 12.49; Si79 1.92 9.91 13.45; Si80 3.51 7.38 12.86; N103 3.50 7.37 14.61; N104 -0.84 11.00 14.63; H112 2.62 7.60 15.05; H113 3.86 6.48 14.98; F118 2.74 10.86 14.44; F119 1.16 8.98 14.51; F121 5.38 9.05 14.93; H122 4.60 8.41 14.88", "saddle 1": "Si49 3.89 9.96 11.31; N67 3.04 9.03 12.53; N69 0.92 10.82 12.54; Si79 2.10 10.02 13.64; Si80 3.49 7.38 12.80; N103 3.30 7.15 14.57; N104 -0.85 10.98 14.64; H112 2.34 6.95 14.84; H113 3.93 6.37 14.87; F118 2.53 11.34 14.45; F119 1.24 9.08 14.61; F121 3.74 9.44 15.04; H122 3.58 8.21 14.98", "saddle 2": "Si49 3.85 9.92 11.33; N67 2.98 8.97 12.40; N69 0.86 10.95 12.64; Si79 1.79 10.58 14.05; Si80 3.48 7.43 12.68; N103 3.35 7.28 14.55; N104 -1.08 10.83 14.61; H112 2.38 7.18 14.84; H113 3.95 6.47 14.85; F118 1.50 11.85 15.00; F119 1.23 9.29 14.81; F121 3.34 10.53 14.47; H122 3.70 8.15 14.96", "saddle 3": "Si49 3.84 9.90 11.33; N67 3.05 8.90 12.42; N69 0.79 11.04 12.65; Si79 1.15 10.99 14.37; Si80 3.50 7.33 12.70; N103 3.30 7.68 14.48; N104 -0.83 10.88 14.51; H112 3.21 8.77 13.83; H113 2.39 7.48 14.90; F118 1.02 12.39 15.18; F119 1.17 9.59 15.19; F121 2.79 11.09 14.37; H122 4.04 7.41 15.11", "the path's end": "Si49 3.88 9.92 11.31; N67 3.11 8.91 12.46; N69 0.81 11.05 12.65; Si79 1.12 11.01 14.39; Si80 3.52 7.32 12.92; N103 3.33 7.35 14.63; N104 -0.83 10.90 14.50; H112 2.91 9.45 13.29; H113 2.56 7.92 14.97; F118 1.03 12.39 15.22; F119 1.16 9.59 15.17; F121 2.77 11.06 14.35; H122 3.38 6.47 15.11"}, "run_times": ["search for the lowest product with the learned potential PET-MAD and D3(BJ), 3 runs (120 to 122 atoms): 476 to 697 s each on 16 vCPUs (AMD EPYC, Intel Xeon).", "relaxations with the learned potential PET-MAD and D3(BJ) (120 atoms): 278 s on 8 vCPUs (Intel Xeon).", "search for the step's paths with the learned potential PET-MAD and D3(BJ) (122 atoms): 7,412 s on 16 vCPUs (AMD EPYC).", "starts for a second search with the learned potential PET-MAD and D3(BJ) (122 atoms): 676 s on 8 vCPUs (AMD EPYC).", "searches for saddles and their ends with a learned potential, and not DFT (122 atoms): 109 s on one shared H100.", "single points on a second search's paths with the learned potential PET-MAD and D3(BJ) (122 atoms): 199 s on 4 vCPUs (AMD EPYC).", "first guesses at the step's saddles with the learned potential PET-MAD and D3(BJ) (122 atoms): 237 s on 16 vCPUs (Intel Xeon).", "relaxations with a learned potential, and not DFT (122 atoms): 46 s on one shared H100.", "checks of the proposed structures with the learned potential PET-MAD and D3(BJ) (122 atoms): 41 s on 8 vCPUs (AMD EPYC).", "search for adsorbed complexes with the learned potential PET-MAD and D3(BJ) (122 atoms): 736 s on 16 vCPUs (AMD EPYC).", "single points of a molecule or a capped cluster in HSE06-D3(BJ), ωB97M-V, r²SCAN+rVV10, in a triple-zeta basis, in PySCF, 6 runs (30 to 32 atoms): 185 to 447 s each on 16 vCPUs (AMD EPYC, Intel Xeon).", "single points of a molecule or a capped cluster in HSE06-D3(BJ), ωB97M-V, r²SCAN+rVV10, in a triple-zeta basis, in PySCF (2 atoms): 10 s on 8 vCPUs (AMD EPYC)."]}